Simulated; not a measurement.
{"material": "amorphous Ge₄₈Te₃₄Se₁₈", "nominal_atomic_percent": {"Ge": 48.0, "Se": 18.0, "Te": 34.0}, "how_its_cells_were_made": "A learned potential (a NEP) cooled 6 melts of about 100 atoms (starting temperature 1200 K) at 0.7 to 2.1 K/ps, under 0.3 GPa, and another, PET-MAD, annealed them. VASP, in r²SCAN+rVV10 without spin, then relaxed each glass's atoms and volume at 0 K. The melts were cooled under a load, which was chosen to bring six trial glasses near their measured densities. So fast a quench leaves more disorder than a real glass has, and the composition may really crystallise or unmix.", "cell": "Number 6 of 6. One cell's values scatter about the glass's.", "atoms_in_the_cell": {"Ge": 48, "Se": 18, "Te": 34}, "structure": {"method": "A learned potential's quench, last relaxed in r²SCAN+rVV10 by our DFT code.", "cubic_cell_side_angstrom": 14.394, "positions_angstrom": {"Ge": [[1.41, 9.62, 3.73], [9.88, 7.97, 3.25], [7.69, 11.42, 8.98], [9.62, 8.42, 6.99], [9.96, 3.24, 1.18], [4.29, 4.47, 10.72], [14.27, 9.25, 12.39], [0.61, 14.06, 8.0], [1.76, 9.54, 6.27], [11.48, 10.65, 9.92], [9.7, 3.22, 12.23], [7.78, 3.23, 7.65], [4.43, 7.2, 7.98], [2.98, 9.86, 1.81], [8.25, 13.97, 11.77], [6.83, 13.76, 5.4], [0.87, 3.62, 4.78], [11.54, 6.71, 11.29], [10.7, 8.65, 14.0], [4.77, 8.28, 11.82], [0.94, 5.77, 1.14], [14.24, 3.99, 2.54], [6.35, 9.12, 13.93], [7.76, 0.44, 14.15], [10.25, 1.37, 4.52], [6.87, 6.15, 5.54], [7.75, 3.05, 4.17], [11.99, 14.18, 12.39], [10.8, 10.42, 12.3], [11.01, 3.81, 8.84], [9.3, 5.85, 1.76], [0.54, 14.2, 3.34], [1.08, 14.31, 12.1], [3.93, 0.63, 9.29], [8.95, 14.31, 2.92], [4.68, 6.1, 0.29], [1.01, 6.77, 9.42], [3.34, 12.72, 14.24], [1.95, 9.56, 13.91], [3.15, 1.13, 11.61], [4.14, 11.73, 8.39], [12.6, 12.84, 10.28], [1.68, 5.95, 5.38], [2.92, 2.02, 1.77], [12.31, 10.86, 4.57], [11.34, 3.53, 5.06], [0.82, 12.87, 5.8], [8.68, 11.62, 12.48]], "Se": [[3.78, 12.12, 2.09], [5.83, 5.99, 11.63], [3.55, 10.96, 12.67], [6.04, 3.45, 5.91], [0.31, 7.03, 7.06], [13.98, 10.84, 6.59], [13.72, 1.42, 11.88], [13.98, 10.78, 2.75], [6.93, 13.55, 9.8], [6.2, 10.99, 7.24], [3.11, 5.22, 8.68], [11.48, 3.73, 13.69], [11.94, 4.55, 2.98], [12.9, 11.18, 13.17], [7.85, 2.92, 13.72], [2.85, 7.33, 13.25], [8.48, 12.36, 4.15], [1.0, 13.2, 14.22]], "Te": [[6.49, 0.95, 2.98], [7.2, 11.52, 0.22], [10.2, 1.08, 10.7], [2.49, 1.61, 4.54], [8.92, 0.77, 6.72], [5.76, 2.53, 9.82], [12.41, 14.27, 8.09], [3.21, 4.77, 2.25], [13.44, 3.16, 6.56], [0.36, 7.2, 3.38], [8.52, 7.15, 13.94], [10.02, 11.24, 7.74], [12.97, 7.27, 13.84], [3.15, 9.11, 9.23], [9.11, 4.97, 10.4], [3.32, 11.89, 5.8], [0.18, 1.81, 1.25], [10.33, 14.27, 0.67], [13.15, 4.86, 10.17], [7.68, 9.69, 10.91], [6.99, 7.08, 8.28], [9.74, 5.11, 6.48], [11.73, 8.09, 5.17], [1.73, 1.96, 8.48], [6.92, 5.18, 2.68], [7.95, 8.77, 4.86], [4.76, 0.34, 13.52], [4.07, 7.23, 5.36], [0.83, 12.42, 10.2], [12.45, 14.19, 4.45], [2.44, 3.57, 12.31], [12.52, 8.36, 9.32], [5.17, 8.36, 1.89], [10.4, 10.06, 1.76]]}}, "density": {"method": "The volume that VASP's r²SCAN+rVV10 gave after the learned potential's quench.", "known_error": "It was about 4% under the measured density in 32 chalcogenide glasses and films.", "g_per_cm3": 5.15}, "thermal_conductivity": {"method": "Calculated by the harmonic theory of Allen and Feldman, in r²SCAN+rVV10 without spin, by our plane-wave PAW DFT code. That relaxed the cell's atoms again at its volume, to 0.003 eV/Å, and found its force constants by perturbation theory, at 300 eV and Γ. They were interpolated to 4×4×4 wavevectors. The long-ranged forces of the Born charges are left out in this cell, and the levels there are smeared by 0.05 eV. A mode's diffusivity sums its couplings to the others by the heat flux, and we gave that sum's delta function a Gaussian's standard deviation of 0.35 meV, which is four spacings of the lower half of the modes. The modes have Bose–Einstein statistics, and the structure is frozen at every temperature. Anharmonicity, the long free paths of sound waves, any electrons' heat and a film's interfaces are left out.", "known_error": "It usually reads low, and it failed its check on changes. For about 35 chalcogenide glasses and films at room temperature, it gave a median of about 0.75 of the measured value, and 0.6 to 1.15 for eight in ten. Most bulk selenides read about 0.7, as did Ge₂Sb₂Te₅, the best-measured film, while one laboratory's films and two Te-rich glasses mostly read high. It followed the changes among bulk Ge–Ga–Se glasses, but among like tellurides it did worse than assuming none. Other temperatures are unchecked, and many such glasses soften or crystallise below 600 K.", "at_300_k_w_per_m_k": 0.157, "along_x_y_and_z_at_300_k_w_per_m_k": [0.157, 0.159, 0.156], "by_temperature_w_per_m_k": {"100 K": 0.145, "150 K": 0.152, "200 K": 0.155, "250 K": 0.156, "300 K": 0.157, "400 K": 0.158, "500 K": 0.158, "600 K": 0.158}, "notes_on_the_results": {"cautions": ["Its response to a field was very uneven, or off by over 10% by the program's estimate, so it was run again without the field."]}}, "notes_on_the_results": {"remarks": ["1 of the 6 melts showed Bragg peaks at first, and ended amorphous only when cooled again, faster."]}, "run_times": ["r²SCAN+rVV10 relaxation, perturbation theory with a field and Allen–Feldman sums in our DFT code (100 atoms): 1,178 s on 16 vCPUs (AMD EPYC).", "r²SCAN+rVV10 relaxation, perturbation theory and Allen–Feldman sums in our DFT code (100 atoms): 1,038 s on 16 vCPUs (AMD EPYC)."]}